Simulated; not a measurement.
{"formula": "NaInTe2", "space_group": "I4/mcm", "property": "the gap in a hybrid that is tuned to an exact condition in this crystal", "method": {"name": "an optimally tuned hybrid, starting from the crystal as relaxed in r²SCAN+rVV10", "program": "Our DFT code; Quantum ESPRESSO 7.5 and the patched development version 8.0dev_s227 for the tuning; Wannier90 4.0.3", "run_in": "an optimally tuned hybrid with spin–orbit coupling", "in_general": "It is a PBE-based variant of Wing et al.'s hybrid (arXiv:2012.03278). Exact exchange has a share 1/ε∞ at long range. At short range it is tuned until removing an electron from a valence Wannier function costs its level's depth. Elements beyond Ni bring spin–orbit coupling. On 16 simple solids' measured cells, ours missed measured gaps by 0.13 eV on average, 0.4 at worst, allowing for omitted zero-point motion. Quantum ESPRESSO gives the energies, Wannier90 the function, pydefect the images' term and our DFT code the bands. Our own scripts find the share and the function's level and spread, and take spin–orbit coupling and off-mesh edges from a simpler hybrid.", "caveats": ["With r²SCAN's permittivity in place of a hybrid's, this version's gaps lay 0.1 eV under the published method's on average in 16 solids, and 0.3 eV under at most."]}, "notes": ["The crystal as relaxed in r²SCAN+rVV10 was calculated, with no atom moved, in a hybrid based on PBE whose share of exact exchange changes smoothly with the distance between electrons, from one value to another, and is half-way at 1.3 Å. That distance, set by a range parameter of 0.2 per bohr, is held fixed. Quantum ESPRESSO and Wannier90 tuned the share, and our DFT code gave the bands.", "The share at short range was tuned on a Wannier function of the topmost isolated valence bands (5 per formula unit), the one whose mean level was highest in a first trial. Its centre is at Te, and its spread is 3.00 Å²."], "structure": {"cell": {"a": 8.279, "c": 7.198}, "sites": [["Na", "4a", 0, 0, 0.25], ["In", "4b", 0, 0.5, 0.25], ["Te", "8h", 0.1855, 0.6855, 0]], "relaxed_in": "r²SCAN+rVV10", "starting_structure": "a measured one from the Crystallography Open Database"}, "values": {"band_gap_by_the_optimally_tuned_hybrid_in_eV": 1.5, "excess_of_the_least_direct_gap_over_the_band_gap_by_the_optimally_tuned_hybrid_in_eV": 0.3, "tuned_share_of_exact_exchange_at_short_range_in_%": 31, "spread_of_the_Wannier_function_that_it's_tuned_on_in_Å²": 3.0}, "notes_on_the_results": {"notes": ["At long range the share is 12.2%, the inverse of the electronic permittivity, which by perturbation theory in r²SCAN is 8.19, the mean of the principal values 7.23, 7.23 and 10.09.", "In exact theory, taking an electron out of the highest filled level costs just that level's depth. A solid's bands are too spread out to show whether a hybrid obeys this, so it is asked of the function. In a cell of 32 atoms, with 0.26 eV added for the hole's periodic images, taking the electron out cost 0.09 eV more than the depth at a share of 25%, and 0.01 eV more than the depth at a share of 30%. A straight line through those gives the tuned share, 31.0%. An error of a tenth in the images' term would move that by 1.8 points.", "Band gap in the tuned hybrid, with spin–orbit coupling: 1.50 eV, indirect, from a point near k = (0.19, 0.19, 0) to the zone-boundary point k = (1, 0, 0). The least direct gap is 1.80 eV, at the zone-boundary point k = (1, 0, 0). Without the coupling the band gap is 1.62 eV. The change that the coupling makes was found on a coarser k-mesh. Here k is in the reciprocal axes of the conventional cell."]}, "run_times": {"this_calculation": ["Our DFT code, r²SCAN DFPT permittivity and Born charges with their ground state (8 atoms, 5×5×5 k-mesh, further k-points of its own for the field's response): 35 s on 16 vCPUs (AMD EPYC).", "pydefect, image-charge correction: 2 s on 4 vCPUs (AMD EPYC).", "Our DFT code, PBE-based global hybrid single point, 2 runs (8 atoms): 20 s (45 k-points) and 36 s (4×4×4 k-mesh) on 16 vCPUs (Intel Xeon).", "Our DFT code, PBE-based global hybrid single point with band energies, 2 runs (8 atoms): 56 s (4×4×4 k-mesh, bands at 4 k-points) and 60 s (45 k-points, bands at 7 k-points) on 16 vCPUs.", "Our DFT code, range-separated hybrid single point, 2 runs (8 atoms): 28 s (4×4×4 k-mesh) and 33 s (45 k-points) on 16 vCPUs (Intel Xeon).", "Our DFT code, r²SCAN+SOC single point with band energies (8 atoms, 45 k-points, with a search for the band edges over many further k-points): 18 s on 16 vCPUs (AMD EPYC).", "Our DFT code, PBE-based global hybrid+SOC single point with band energies (8 atoms, 45 k-points, bands at 2 k-points): 4.2 min on 16 vCPUs (Intel Xeon)."]}}